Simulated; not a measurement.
{"formula": "Ag2SbBS4", "space_group": "Pmn2_1", "property": "orbital make-up of the electronic states", "method": {"name": "r²SCAN, with Löwdin's projections of the states", "program": "our DFT code", "known_error": "In our tests on 61 crystals, our DFT code and VASP agreed within 0.05 eV on a centre and 1 point on a share nine times in ten, but another choice of orbitals often changes a share by 10 to 60% of itself, and typically moves a centre by 0.1 eV, or by 0.3 for an early metal's d and 0.7 for a metal's p."}, "notes": ["Our DFT code projects the states on free atoms' orbitals, made orthogonal by Löwdin's method, and our own script averages over energy, so counts and shares are approximate.", "A shell's centre is the mean energy of the middle 80% of its filled states, over all its element's atoms, and its marks are the means around their 10% and 90% points. Its count includes its share of the bonds, so a formally empty shell has one too.", "The shares of the highest filled and the lowest empty state are means over any states that are degenerate with them. Those within 0.3 eV can differ, since a flatter band nearby can outweigh that state.", "The rest of the states lies in shells that aren't named, such as most elements' outer s, or in no orbital, as between the atoms. Most metals' empty p shells aren't projected on, so their neighbours' counts and shares take in part of that weight.", "These states are calculated without spin–orbit coupling, which would split Sb 5p.", "The remaining notes are on the crystal's structure and ground state.", "r²SCAN puts Cu's and Ag's filled d levels too high, so such a compound's gap is typically 0.6 to 1.1 eV too narrow, and can close."], "structure": {"cell": {"a": 8.461, "b": 6.434, "c": 6.02}, "sites": [["Ag", "4b", 0.2524, 0.1869, 0], ["Sb", "2a", 0, 0.2893, 0.4675], ["B", "2a", 0, 0.6552, 0.9903], ["S", "2a", 0, 0.371, 0.8803], ["S", "2a", 0, 0.6499, 0.3214], ["S", "4b", 0.1871, 0.8003, 0.9076]], "relaxed_in": "r²SCAN", "starting_structure": "a calculated one from the Alexandria database"}, "values": {"filled_shells": {"Ag 4d": {"electrons_per_atom": 9.8, "centre_eV": -3.22, "lower_mark_eV": -4.5, "upper_mark_eV": -1.4}, "Sb 5s": {"electrons_per_atom": 1.8, "centre_eV": -8.64, "lower_mark_eV": -13.4, "upper_mark_eV": -2.0}, "Sb 5p": {"electrons_per_atom": 2.4, "centre_eV": null, "lower_mark_eV": null, "upper_mark_eV": -1.1}, "B 2p": {"electrons_per_atom": 2.3, "centre_eV": null, "lower_mark_eV": null, "upper_mark_eV": -2.4}, "S 3p": {"electrons_per_atom": 4.6, "centre_eV": -3.31, "lower_mark_eV": -6.6, "upper_mark_eV": -0.6}}, "shares_within_0.3_eV_of_the_valence_band_top_percent": {"S 3p": 69, "Ag 4d": 20, "Sb 5p": 5, "Sb 5s": 2, "B 2p": 1, "the rest": 4}, "shares_within_0.3_eV_of_the_conduction_band_bottom_percent": {"Sb 5p": 50, "S 3p": 22, "B 2p": 4, "Ag 4d": 3, "Sb 5s": 2, "the rest": 19}, "shares_of_the_highest_filled_state_percent": {"S 3p": 69, "Ag 4d": 26, "Sb 5p": 1, "B 2p": 1, "the rest": 3}, "shares_of_the_lowest_empty_state_percent": {"Sb 5p": 55, "S 3p": 17, "B 2p": 3, "Ag 4d": 3, "Sb 5s": 2, "the rest": 19}}, "ground_state": {"method": "r²SCAN", "program": "our DFT code", "energy_above_hull_meV_per_atom": 58, "magnetic_order": "none"}, "notes_on_the_results": {"notes": ["Part of Sb 5p lies far down, among the s bands, which pull its lower mark down to −11.1 eV, and can pull its centre too, which comes out at −4.37 eV, so neither is given as a value.", "Part of B 2p lies far down, among the s bands, which pull its lower mark down to −13.5 eV, and can pull its centre too, which comes out at −7.33 eV, so neither is given as a value.", "Energies are from the valence-band top, and states are counted down to −12 eV, or −17 for Sb 5s, Sb 5p, B 2p and S 3p. A shell may have gaps between its marks, so its centre is a mean and needn't be a level. Weight in a distant band can pull a mark far out, and the centre too."]}, "run_times": {"this_property": ["Our DFT code, r²SCAN single point with density of states (16 atoms, 48 k-points, 567-point k-mesh for the density of states): 42 s on 16 vCPUs (AMD EPYC)."]}}